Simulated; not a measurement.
{"formula": "Ba2ZnS3", "space_group": "Pnma", "property": "surface energy and band edges", "of": {"face": "(1 0 1)", "termination": "Ba, with 2 S at 1.44 Å and BaS at 2.60 Å beneath it as cut"}, "method": {"name": "r²SCAN+rVV10 on a slab, with HSE06 for the band edges that are marked so", "program": "dft", "known_error": "In our tests on ten faces, ionisation energies were on average 0.4 eV off in HSE06 and 0.8 in r²SCAN, and up to 1.1 and 1.7 too low (MgO), and seven faces' affinities 0.3 and 0.4 eV off on average, and up to 0.9 and 1.2; the surface energy is untested."}, "notes": ["The band edges are the crystal's own, and leave out the face's states in the gap.", "The cut isn't flat, but goes round some atoms.", "The cut breaks 14.8 Ba–S (3.14 to 3.34 Å) bonds per nm², for the two new faces together.", "The slab is bare and stoichiometric. A learned potential (PET-OMat) chose its cut and starting positions, from which r²SCAN+rVV10 relaxed it, with its middle held. A reconstruction may have been missed.", "The remaining notes are on the crystal's structure and ground state.", "The gap in r²SCAN+rVV10 is typically 20 to 30% too narrow, by our tests."], "structure": {"cell": {"a": 8.78, "b": 4.242, "c": 16.987}, "sites": [["Ba", "4c", 0.0808, 0.25, 0.2124], ["Ba", "4c", 0.2481, 0.25, 0.9553], ["Zn", "4c", 0.1358, 0.25, 0.6348], ["S", "4c", 0.1813, 0.25, 0.771], ["S", "4c", 0.3714, 0.25, 0.5714], ["S", "4c", 0.491, 0.25, 0.102]], "relaxed_in": "r²SCAN+rVV10", "starting_structure": "a calculated one from the Materials Project", "slab": {"atoms": 72, "thickness_A": 23.4, "surface_cell": {"a": 4.24, "b": 19.12, "gamma": 90.0}}}, "values": {"surface_energy_J_per_m2": 0.69, "ionisation_energy_eV": 3.53, "electron_affinity_eV": 1.16, "ionisation_energy_hse06_eV": 3.88, "electron_affinity_hse06_eV": 0.88, "gap_at_face_eV": 1.93, "filled_surface_states_above_valence_top_eV": 0.44, "tensile_surface_stress_averaged_over_directions_N_per_m": -0.1, "outer_atoms_move_out_from_slab_middle_A": {"Ba": -0.36}}, "ground_state": {"method": "r²SCAN+rVV10", "program": "dft", "energy_above_hull_meV_per_atom": 0, "magnetic_order": "none"}, "notes_on_the_results": {"notes": ["Another cut of this face gives 0.75 J/m²."]}, "run_times": {"this_property": ["The learned potential PET-OMat, first guess at the structure, which DFT may not use (24 atoms): 11 s on 4 vCPUs (AMD EPYC).", "The learned potential PET-OMat, screening and relaxations of candidate slabs, 4 runs: from 70 s (at most 128 atoms, 1 face) to 7.6 min (at most 128 atoms, 14 faces) on 16 vCPUs (AMD EPYC), summing to 14 min.", "r²SCAN+rVV10 single point, 15 runs: from 9 s (24 atoms, 40 k-points) to 57 s (72 atoms, 10 k-points, cell with vacuum) on 16 vCPUs (AMD EPYC), summing to 7.2 min.", "r²SCAN+rVV10 single point, 4 runs: from 16 s (24 atoms, 30 k-points) to 33 s (48 atoms, 3 k-points, cell with vacuum) on 4 vCPUs (AMD EPYC), summing to 87 s.", "r²SCAN+rVV10 relaxation in a fixed cell, 10 runs (cell with vacuum): from 20 s (24 atoms, 8 k-points, 5 steps) to 55 s (72 atoms, 4 k-points, 6 steps) on 16 vCPUs (AMD EPYC), summing to 6.2 min.", "r²SCAN+rVV10 single point with band energies, 5 runs (cell with vacuum): from 75 s (48 atoms, 15 k-points, bands at 26 k-points) to 2.9 min (72 atoms, 10 k-points, bands at 21 k-points) on 16 vCPUs (AMD EPYC), summing to 11 min.", "r²SCAN+rVV10 single point with band energies, 2 runs (24 atoms, bands at 1 k-point): 12 s (18 k-points) and 17 s (24 k-points) on 4 vCPUs (AMD EPYC).", "HSE06 single point (24 atoms, 24 k-points): 35 s on 32 vCPUs (AMD EPYC).", "HSE06 single point, 5 runs (cell with vacuum): from 40 s (24 atoms, 6 k-points) to 2.2 min (48 atoms, 3 k-points) on 16 vCPUs (AMD EPYC), summing to 6.0 min.", "Together these used 12 vCPU-hours.", "These runs were for 5 cuts of its faces together."]}}